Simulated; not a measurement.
{"series": "Core levels after a step on several surfaces: InMe₃ binds at X–H and loses Me as CH₄", "what_changes": "the surface", "about": "These values are gathered from the members' own records, and the series may have further members that aren't given here. A pair of members is compared in the methods that have both. The methods disagree on it if two put it in opposite orders, each by more than any stated margin, and it's otherwise too close to tell if one is within that margin. Signs are counted likewise. A percentage is null where the mean size is within the margin. Agreement between methods doesn't show that they're right.", "quantities": [{"quantity": "In 3d5/2 binding energy from the clean face's vacuum level, in eV", "methods_and_checks": ["Plane-wave PAW DFT in VASP 6.6.1, as the difference of total energies with and without a core hole, corrected on a surface for the hole's periodic images. Each functional takes the same structure, which r²SCAN+rVV10 in our DFT code relaxed, mostly from a learned potential's proposal. Each element's binding energies are tied to one measured line, so the functionals' agreement on their size shows little, and it's their changes between members that test them. The runs have a frozen core, and on our test molecules r²SCAN's 2p shifts of Al, Si, P and S were on average 6 to 7% larger than all-electron PySCF's, by up to 0.6 eV, and some metals' were off by as large a share or more. A small shift whose initial- and final-state parts nearly cancel can be off by a larger one. A member with unlike atoms of an element gives the sort that its note names. Unless the quantity names an element, that atom can be of another element from one member to the next, as the one that binds comes first. Outside metals each face has its own zero, its vacuum level, so a change of binding energy between faces includes that of their potentials, and spectra wouldn't show it as it stands. Members can differ in their site and coverage, and their own records have the known errors."], "members": [{"member": "AlN(10-10), with one OH on each top Al and one H on each top N", "note": "3d5/2 of In in C2H6In, bonded to 2 C, and to 2 O of the surface; its sort is unchecked against measurements", "r²SCAN": 449.25, "HSE06": 449.27, "PBEsol": 449.18}, {"member": "GaAs(110), with one OH on each top Ga and one H on each top As", "note": "3d5/2 of In in C2H6In, bonded to 2 C, and to 2 O of the surface; its sort is unchecked against measurements", "r²SCAN": 448.84, "HSE06": 448.85, "PBEsol": 448.81}, {"member": "GaN(0001), with OH on three in four of the top Ga atoms and H₂O on the rest", "note": "3d5/2 of In in C2H6In, bonded to 2 C, and to 2 O of the surface; its own record has a doubt; its sort is unchecked against measurements", "r²SCAN": 449.58, "HSE06": 449.64, "PBEsol": 449.5}, {"member": "Ge(100)-(2×1), with one H on each dimer atom", "note": "3d5/2 of In in C2H6In, bonded to 2 C, and to Ge of the surface; its sort is unchecked against measurements", "r²SCAN": 449.19, "HSE06": 449.21, "PBEsol": 449.11}, {"member": "Ge(100)-(2×1), with one OH and one H on each dimer, and every OH on the same side of the row", "note": "3d5/2 of In in C2H6In, bonded to 2 C, and to 2 O of the surface; its sort is unchecked against measurements", "r²SCAN": 449.19, "HSE06": 449.19, "PBEsol": 449.14}, {"member": "Ge(100)-(2×1), with one SH and one H on each dimer, and every SH on the same side of the row", "note": "3d5/2 of In in C2H6In, bonded to 2 C, and to 2 S of the surface; its sort is unchecked against measurements", "r²SCAN": 449.32, "HSE06": 449.32, "PBEsol": 449.24}, {"member": "Si(100)-(2×1), with one H on each dimer atom", "note": "3d5/2 of In in C2H6In, bonded to 2 C, and to Si of the surface; its sort is unchecked against measurements", "r²SCAN": 449.27, "HSE06": 449.29, "PBEsol": 449.23}, {"member": "Si(100)-(2×1), with one NH₂ and one H on each dimer, and every NH₂ on the same side of the row", "note": "3d5/2 of In in C2H6In, bonded to 2 C, and to 2 N of the surface; its sort is unchecked against measurements", "r²SCAN": 448.43, "HSE06": 448.44, "PBEsol": 448.38}, {"member": "Si₀.₅Ge₀.₅(100), with OH on each dimer's Si and H on its Ge, on alternate sides of the row", "note": "3d5/2 of In in C2H6In, bonded to 2 C, and to O of the surface; its sort is unchecked against measurements", "r²SCAN": 449.55, "HSE06": 449.58, "PBEsol": 449.46}, {"member": "Si₀.₅Ge₀.₅(100)-(2×1), with one H on each dimer atom", "note": "3d5/2 of In in C2H6In, bonded to 2 C, and to Si of the surface; its sort is unchecked against measurements", "r²SCAN": 449.15, "HSE06": 449.17, "PBEsol": 449.09}, {"member": "amorphous Al₂O₃ with 7.2 OH per nm²", "note": "3d5/2 of In in C2H6In, bonded to 2 C, and to 2 O of the surface; its sort is unchecked against measurements", "r²SCAN": 450.22, "HSE06": 450.24, "PBEsol": 450.12}, {"member": "hydroxylated anatase TiO₂(001), with 4.7 terminal OH per nm²", "note": "3d5/2 of In in C2H6In, bonded to 2 C, and to 2 O of the surface; its own record has a doubt; its sort is unchecked against measurements", "r²SCAN": 450.0, "HSE06": 450.03, "PBEsol": 449.94}, {"member": "hydroxylated bixbyite In₂O₃(111), with 3.4 bridging OH per nm²", "note": "3d5/2 of In in C2H6In, bonded to 2 C, and to 2 O of the surface; its sort is unchecked against measurements", "r²SCAN": 448.76, "HSE06": 448.77, "PBEsol": 448.73}, {"member": "hydroxylated bixbyite Y₂O₃(111), with 3.1 bridging OH per nm²", "note": "3d5/2 of In in C2H6In, bonded to 2 C, and to 2 O of the surface; its sort is unchecked against measurements", "r²SCAN": 448.4, "HSE06": 448.41, "PBEsol": 448.38}, {"member": "hydroxylated hexagonal La₂O₃(0001), with 10.0 OH per nm²", "note": "3d5/2 of In in C2H6In, bonded to 2 C, and to 2 O of the surface; its own record has a doubt; its sort is unchecked against measurements. Its energy was slow to settle, as La₂O₃'s is without a hole too.", "r²SCAN": 448.19, "HSE06": 448.21, "PBEsol": 448.14}, {"member": "hydroxylated monoclinic HfO₂(-111), with 2.3 terminal OH and 2.3 bridging OH per nm²", "note": "3d5/2 of In in C2H6In, bonded to 2 C, and to 2 O of the surface; its sort is unchecked against measurements", "r²SCAN": 449.58, "HSE06": 449.6, "PBEsol": 449.53}, {"member": "hydroxylated monoclinic HfO₂(-111), with 2.3 terminal OH, 2.3 bridging OH and 2.3 H₂O per nm²", "note": "3d5/2 of In in C2H6In, bonded to 2 C, and to 2 O of the surface; its own record has a doubt; its sort is unchecked against measurements", "r²SCAN": 449.45, "HSE06": 449.48, "PBEsol": 449.38}, {"member": "hydroxylated monoclinic ZrO₂(-111), with 2.3 terminal OH, 2.3 bridging OH and 2.3 H₂O per nm²", "note": "3d5/2 of In in C2H6In, bonded to 2 C, and to 2 O of the surface; its own record has a doubt; its sort is unchecked against measurements", "r²SCAN": 449.43, "HSE06": 449.47, "PBEsol": 449.37}, {"member": "hydroxylated rutile SnO₂(110), with 4.7 terminal OH and 4.7 bridging OH per nm²", "note": "3d5/2 of In in C2H6In, bonded to 2 C, and to 2 O of the surface; its own record has a doubt; its sort is unchecked against measurements", "r²SCAN": 449.87, "HSE06": 449.91, "PBEsol": 449.75}, {"member": "hydroxylated wurtzite ZnO(0001), with 5.6 bridging OH per nm²", "note": "3d5/2 of In in C2H6In, bonded to 2 C, and to 2 O of the surface; its own record has a doubt; its sort is unchecked against measurements", "r²SCAN": 447.34, "HSE06": 447.36, "PBEsol": 447.33}, {"member": "hydroxylated wurtzite ZnO(10-10), with 3.0 terminal OH, 3.0 bridging OH and 3.0 H₂O per nm²", "note": "3d5/2 of In in C2H6In, bonded to 2 C, and to 2 O of the surface; its own record has a doubt; its sort is unchecked against measurements", "r²SCAN": 449.4, "HSE06": 449.49, "PBEsol": 449.3}, {"member": "hydroxylated α-Al₂O₃(0001), with 15.3 bridging OH per nm²", "note": "3d5/2 of In in C2H6In, bonded to 2 C, and to 2 O of the surface; its sort is unchecked against measurements", "r²SCAN": 448.8, "HSE06": 448.81, "PBEsol": 448.75}, {"member": "zinc-blende ZnS(110), with one H₂S for each top Zn, a third of them split into SH and H", "note": "3d5/2 of In in C2H6In, bonded to 2 C, and to 2 S of the surface; its sort is unchecked against measurements", "r²SCAN": 449.43, "HSE06": 449.44, "PBEsol": 449.35}, {"member": "α-cristobalite SiO₂(101) with 4.9 single silanols per nm²", "note": "3d5/2 of In in C2H6In, bonded to 2 C, and to 2 O of the surface; its sort is unchecked against measurements", "r²SCAN": 450.46, "HSE06": 450.48, "PBEsol": 450.4}, {"member": "α-quartz SiO₂(0001) with 9.7 geminal silanols per nm²", "note": "3d5/2 of In in C2H6In, bonded to 2 C, and to 2 O of the surface; its sort is unchecked against measurements", "r²SCAN": 450.52, "HSE06": 450.54, "PBEsol": 450.46}, {"member": "α-quartz SiO₂(10-10) with 7.6 vicinal silanols per nm²", "note": "3d5/2 of In in C2H6In, bonded to 2 C, and to 2 O of the surface; its sort is unchecked against measurements", "r²SCAN": 450.61, "HSE06": 450.63, "PBEsol": 450.53}, {"member": "β-Si₃N₄(0001) with 6.0 NH₂ and 6.0 NH per nm²", "note": "3d5/2 of In in C2H6In, bonded to 2 C, and to 2 N of the surface; its sort is unchecked against measurements", "r²SCAN": 447.74, "HSE06": 447.73, "PBEsol": 447.68}], "agreement": {"margin": 0.1, "all methods": {"on_each_member's_sign": {"agree": 27, "disagree": 0}, "on_each_pair's_order": {"agree": 319, "disagree": 0, "too_close_to_tell": 32}}, "HSE06 against r²SCAN": {"on_each_member's_sign": {"agree": 27, "disagree": 0}, "on_each_pair's_order": {"agree": 322, "disagree": 0, "too_close_to_tell": 29}, "mean_difference": 0.0219, "mean_absolute_difference_as_percent_of_the_mean_size": 0.0, "mean_absolute_difference_in_changes_between_members_as_percent_of_their_mean_size": 2.1}, "PBEsol against r²SCAN": {"on_each_member's_sign": {"agree": 27, "disagree": 0}, "on_each_pair's_order": {"agree": 320, "disagree": 0, "too_close_to_tell": 31}, "mean_difference": -0.0626, "mean_absolute_difference_as_percent_of_the_mean_size": 0.0, "mean_absolute_difference_in_changes_between_members_as_percent_of_their_mean_size": 3.2}}}, {"quantity": "C 1s binding energy from the clean face's vacuum level, in eV", "methods_and_checks": ["Plane-wave PAW DFT in VASP 6.6.1, as the difference of total energies with and without a core hole, corrected on a surface for the hole's periodic images. Each functional takes the same structure, which r²SCAN+rVV10 in our DFT code relaxed, mostly from a learned potential's proposal. Each element's binding energies are tied to one measured line, so the functionals' agreement on their size shows little, and it's their changes between members that test them. The runs have a frozen core, and on our test molecules r²SCAN's 2p shifts of Al, Si, P and S were on average 6 to 7% larger than all-electron PySCF's, by up to 0.6 eV, and some metals' were off by as large a share or more. A small shift whose initial- and final-state parts nearly cancel can be off by a larger one. A member with unlike atoms of an element gives the sort that its note names. Unless the quantity names an element, that atom can be of another element from one member to the next, as the one that binds comes first. Outside metals each face has its own zero, its vacuum level, so a change of binding energy between faces includes that of their potentials, and spectra wouldn't show it as it stands. Members can differ in their site and coverage, and their own records have the known errors."], "members": [{"member": "AlN(10-10), with one OH on each top Al and one H on each top N", "note": "1s of C in C2H6In, bonded to 3 H and In; its sort is unchecked against measurements", "r²SCAN": 288.55, "HSE06": 288.61, "PBEsol": 288.6}, {"member": "GaAs(110), with one OH on each top Ga and one H on each top As", "note": "1s of C in C2H6In, bonded to 3 H and In; its sort is unchecked against measurements", "r²SCAN": 288.22, "HSE06": 288.27, "PBEsol": 288.31}, {"member": "GaN(0001), with OH on three in four of the top Ga atoms and H₂O on the rest", "note": "1s of C in C2H6In, bonded to 3 H and In; its own record has a doubt; its sort is unchecked against measurements", "r²SCAN": 288.57, "HSE06": 288.64, "PBEsol": 288.66}, {"member": "Ge(100)-(2×1), with one H on each dimer atom", "note": "1s of C in C2H6In, bonded to 3 H and In; its sort is unchecked against measurements", "r²SCAN": 288.24, "HSE06": 288.28, "PBEsol": 288.32}, {"member": "Ge(100)-(2×1), with one OH and one H on each dimer, and every OH on the same side of the row", "note": "1s of C in C2H6In, bonded to 3 H and In; its sort is unchecked against measurements", "r²SCAN": 288.39, "HSE06": 288.44, "PBEsol": 288.49}, {"member": "Ge(100)-(2×1), with one SH and one H on each dimer, and every SH on the same side of the row", "note": "1s of C in C2H6In, bonded to 3 H and In; its sort is unchecked against measurements", "r²SCAN": 288.55, "HSE06": 288.59, "PBEsol": 288.64}, {"member": "Si(100)-(2×1), with one H on each dimer atom", "note": "1s of C in C2H6In, bonded to 3 H and In; its sort is unchecked against measurements", "r²SCAN": 288.42, "HSE06": 288.45, "PBEsol": 288.5}, {"member": "Si(100)-(2×1), with one NH₂ and one H on each dimer, and every NH₂ on the same side of the row", "note": "1s of C in C2H6In, bonded to 3 H and In; its sort is unchecked against measurements", "r²SCAN": 287.94, "HSE06": 287.99, "PBEsol": 288.04}, {"member": "Si₀.₅Ge₀.₅(100), with OH on each dimer's Si and H on its Ge, on alternate sides of the row", "note": "1s of C in C2H6In, bonded to 3 H and In; its sort is unchecked against measurements", "r²SCAN": 288.53, "HSE06": 288.58, "PBEsol": 288.6}, {"member": "Si₀.₅Ge₀.₅(100)-(2×1), with one H on each dimer atom", "note": "1s of C in C2H6In, bonded to 3 H and In; its sort is unchecked against measurements", "r²SCAN": 288.13, "HSE06": 288.17, "PBEsol": 288.21}, {"member": "amorphous Al₂O₃ with 7.2 OH per nm²", "note": "1s of C in C2H6In, bonded to 3 H and In; the mean of 1 at 288.82 and 1 at 289.50 in r²SCAN; its sort is unchecked against measurements", "r²SCAN": 289.16, "HSE06": 289.22, "PBEsol": 289.2}, {"member": "hydroxylated anatase TiO₂(001), with 4.7 terminal OH per nm²", "note": "1s of C in C2H6In, bonded to 3 H and In; its own record has a doubt; its sort is unchecked against measurements", "r²SCAN": 288.84, "HSE06": 288.9, "PBEsol": 288.94}, {"member": "hydroxylated bixbyite In₂O₃(111), with 3.4 bridging OH per nm²", "note": "1s of C in C2H6In, bonded to 3 H and In; the mean of 1 at 287.89 and 1 at 288.34 in r²SCAN; its sort is unchecked against measurements", "r²SCAN": 288.12, "HSE06": 288.16, "PBEsol": 288.21}, {"member": "hydroxylated bixbyite Y₂O₃(111), with 3.1 bridging OH per nm²", "note": "1s of C in C2H6In, bonded to 3 H and In; the mean of 1 at 287.68 and 1 at 288.19 in r²SCAN; its sort is unchecked against measurements", "r²SCAN": 287.93, "HSE06": 287.98, "PBEsol": 288.04}, {"member": "hydroxylated hexagonal La₂O₃(0001), with 10.0 OH per nm²", "note": "1s of C in C2H6In, bonded to 3 H and In; its own record has a doubt; its sort is unchecked against measurements. Its energy was slow to settle, as La₂O₃'s is without a hole too.", "r²SCAN": 288.0, "HSE06": 288.06, "PBEsol": 288.05}, {"member": "hydroxylated monoclinic HfO₂(-111), with 2.3 terminal OH and 2.3 bridging OH per nm²", "note": "1s of C in C2H6In, bonded to 3 H and In; its sort is unchecked against measurements", "r²SCAN": 288.85, "HSE06": 288.91, "PBEsol": 288.94}, {"member": "hydroxylated monoclinic HfO₂(-111), with 2.3 terminal OH, 2.3 bridging OH and 2.3 H₂O per nm²", "note": "1s of C in C2H6In, bonded to 3 H and In; its own record has a doubt; its sort is unchecked against measurements", "r²SCAN": 288.75, "HSE06": 288.81, "PBEsol": 288.83}, {"member": "hydroxylated monoclinic ZrO₂(-111), with 2.3 terminal OH, 2.3 bridging OH and 2.3 H₂O per nm²", "note": "1s of C in C2H6In, bonded to 3 H and In; its own record has a doubt; its sort is unchecked against measurements", "r²SCAN": 288.74, "HSE06": 288.8, "PBEsol": 288.81}, {"member": "hydroxylated rutile SnO₂(110), with 4.7 terminal OH and 4.7 bridging OH per nm²", "note": "1s of C in C2H6In, bonded to 3 H and In; its own record has a doubt; its sort is unchecked against measurements", "r²SCAN": 288.77, "HSE06": 288.84, "PBEsol": 288.81}, {"member": "hydroxylated wurtzite ZnO(0001), with 5.6 bridging OH per nm²", "note": "1s of C in C2H6In, bonded to 3 H and In; its own record has a doubt; its sort is unchecked against measurements", "r²SCAN": 287.1, "HSE06": 287.18, "PBEsol": 287.18}, {"member": "hydroxylated wurtzite ZnO(10-10), with 3.0 terminal OH, 3.0 bridging OH and 3.0 H₂O per nm²", "note": "1s of C in C2H6In, bonded to 3 H and In; its own record has a doubt; its sort is unchecked against measurements", "r²SCAN": 288.66, "HSE06": 288.77, "PBEsol": 288.67}, {"member": "hydroxylated α-Al₂O₃(0001), with 15.3 bridging OH per nm²", "note": "1s of C in C2H6In, bonded to 3 H and In; its sort is unchecked against measurements", "r²SCAN": 288.18, "HSE06": 288.22, "PBEsol": 288.28}, {"member": "zinc-blende ZnS(110), with one H₂S for each top Zn, a third of them split into SH and H", "note": "1s of C in C2H6In, bonded to 3 H and In; its sort is unchecked against measurements", "r²SCAN": 288.51, "HSE06": 288.56, "PBEsol": 288.59}, {"member": "α-cristobalite SiO₂(101) with 4.9 single silanols per nm²", "note": "1s of C in C2H6In, bonded to 3 H and In; its sort is unchecked against measurements", "r²SCAN": 289.33, "HSE06": 289.38, "PBEsol": 289.43}, {"member": "α-quartz SiO₂(0001) with 9.7 geminal silanols per nm²", "note": "1s of C in C2H6In, bonded to 3 H and In; its sort is unchecked against measurements", "r²SCAN": 289.41, "HSE06": 289.45, "PBEsol": 289.49}, {"member": "α-quartz SiO₂(10-10) with 7.6 vicinal silanols per nm²", "note": "1s of C in C2H6In, bonded to 3 H and In; its sort is unchecked against measurements", "r²SCAN": 289.37, "HSE06": 289.42, "PBEsol": 289.45}, {"member": "β-Si₃N₄(0001) with 6.0 NH₂ and 6.0 NH per nm²", "note": "1s of C in C2H6In, bonded to 3 H and In; its sort is unchecked against measurements", "r²SCAN": 287.32, "HSE06": 287.35, "PBEsol": 287.45}], "agreement": {"margin": 0.1, "all methods": {"on_each_member's_sign": {"agree": 27, "disagree": 0}, "on_each_pair's_order": {"agree": 304, "disagree": 0, "too_close_to_tell": 47}}, "HSE06 against r²SCAN": {"on_each_member's_sign": {"agree": 27, "disagree": 0}, "on_each_pair's_order": {"agree": 311, "disagree": 0, "too_close_to_tell": 40}, "mean_difference": 0.0537, "mean_absolute_difference_as_percent_of_the_mean_size": 0.0, "mean_absolute_difference_in_changes_between_members_as_percent_of_their_mean_size": 2.8}, "PBEsol against r²SCAN": {"on_each_member's_sign": {"agree": 27, "disagree": 0}, "on_each_pair's_order": {"agree": 306, "disagree": 0, "too_close_to_tell": 45}, "mean_difference": 0.08, "mean_absolute_difference_as_percent_of_the_mean_size": 0.0, "mean_absolute_difference_in_changes_between_members_as_percent_of_their_mean_size": 4.3}}}, {"quantity": "shift from the substrate's own line, of a surface atom that the species has changed, in eV", "methods_and_checks": ["Plane-wave PAW DFT in VASP 6.6.1, as the difference of total energies with and without a core hole, corrected on a surface for the hole's periodic images. Each functional takes the same structure, which r²SCAN+rVV10 in our DFT code relaxed, mostly from a learned potential's proposal. Each element's binding energies are tied to one measured line, so the functionals' agreement on their size shows little, and it's their changes between members that test them. The runs have a frozen core, and on our test molecules r²SCAN's 2p shifts of Al, Si, P and S were on average 6 to 7% larger than all-electron PySCF's, by up to 0.6 eV, and some metals' were off by as large a share or more. A small shift whose initial- and final-state parts nearly cancel can be off by a larger one. A member with unlike atoms of an element gives the sort that its note names. Unless the quantity names an element, that atom can be of another element from one member to the next, as the one that binds comes first. Outside metals each face has its own zero, its vacuum level, so a change of binding energy between faces includes that of their potentials, and spectra wouldn't show it as it stands. Members can differ in their site and coverage, and their own records have the known errors."], "members": [{"member": "Ge(100)-(2×1), with one H on each dimer atom", "note": "3d5/2 of surface Ge bonded to 3 Ge, and to In of the species; its sort is unchecked against measurements", "r²SCAN": -0.22, "HSE06": -0.19, "PBEsol": -0.19}, {"member": "Si(100)-(2×1), with one H on each dimer atom", "note": "2p3/2 of surface Si bonded to 3 Si, and to In of the species; its sort is unchecked against measurements", "r²SCAN": -0.14, "HSE06": -0.12, "PBEsol": -0.1}, {"member": "Si₀.₅Ge₀.₅(100)-(2×1), with one H on each dimer atom", "note": "2p3/2 of surface Si bonded to 2 Si and Ge, and to In of the species; its sort is unchecked against measurements", "r²SCAN": -0.22, "HSE06": -0.2, "PBEsol": -0.19}, {"member": "TiN(111), with a full layer of NH in the places of the next N", "note": "1s of surface N bonded to 3 Ti, and to In of the species; its sort is unchecked against measurements", "r²SCAN": -1.19, "RPBE": -1.2, "PBEsol": -1.19}, {"member": "amorphous Al₂O₃ with 7.2 OH per nm²", "note": "1s of surface O bonded to H and Al, and to In of the species; its sort is unchecked against measurements", "r²SCAN": 1.24, "HSE06": 1.25, "PBEsol": 1.21}, {"member": "hydroxylated anatase TiO₂(001), with 4.7 terminal OH per nm²", "note": "1s of surface O bonded to Ti, and to In of the species; its own record has a doubt; its sort is unchecked against measurements", "r²SCAN": -0.27, "HSE06": -0.37, "PBEsol": -0.19}, {"member": "hydroxylated bixbyite In₂O₃(111), with 3.4 bridging OH per nm²", "note": "1s of surface O bonded to 3 In, and to In of the species; its sort is unchecked against measurements", "r²SCAN": 0.13, "HSE06": 0.13, "PBEsol": 0.14}, {"member": "hydroxylated bixbyite Y₂O₃(111), with 3.1 bridging OH per nm²", "note": "1s of surface O bonded to 3 Y, and to In of the species; its sort is unchecked against measurements", "r²SCAN": 0.26, "HSE06": 0.28, "PBEsol": 0.2}, {"member": "hydroxylated hexagonal La₂O₃(0001), with 10.0 OH per nm²", "note": "1s of surface O bonded to 3 La, and to In of the species; its own record has a doubt; its sort is unchecked against measurements. Its energy was slow to settle, as La₂O₃'s is without a hole too.", "r²SCAN": 0.56, "HSE06": 0.6, "PBEsol": 0.5}, {"member": "hydroxylated monoclinic HfO₂(-111), with 2.3 terminal OH and 2.3 bridging OH per nm²", "note": "1s of surface O bonded to 2 Hf, and to In of the species; its sort is unchecked against measurements", "r²SCAN": -0.35, "HSE06": -0.36, "PBEsol": -0.35}, {"member": "hydroxylated monoclinic HfO₂(-111), with 2.3 terminal OH, 2.3 bridging OH and 2.3 H₂O per nm²", "note": "1s of surface O bonded to H and Hf, and to In of the species; the mean of 1 at 1.41 and 1 at 1.65 in r²SCAN; its own record has a doubt; its sort is unchecked against measurements", "r²SCAN": 1.53, "HSE06": 1.52, "PBEsol": 1.39}, {"member": "hydroxylated monoclinic ZrO₂(-111), with 2.3 terminal OH, 2.3 bridging OH and 2.3 H₂O per nm²", "note": "1s of surface O bonded to H and Zr, and to In of the species; the mean of 1 at 1.55 and 1 at 1.79 in r²SCAN; its own record has a doubt; its sort is unchecked against measurements", "r²SCAN": 1.67, "HSE06": 1.66, "PBEsol": 1.53}, {"member": "hydroxylated rutile SnO₂(110), with 4.7 terminal OH and 4.7 bridging OH per nm²", "note": "1s of surface O bonded to 2 Sn, and to In of the species; its own record has a doubt; its sort is unchecked against measurements", "r²SCAN": -0.18, "HSE06": -0.19, "PBEsol": -0.12}, {"member": "hydroxylated wurtzite ZnO(0001), with 5.6 bridging OH per nm²", "note": "1s of surface O bonded to 3 Zn, and to In of the species; its own record has a doubt; its sort is unchecked against measurements. Its polar slab has a field that, by a PBEsol test of one ending, lowers the top's lines against the substrate's own by roughly 0.2 eV, which can be most of a shift.", "r²SCAN": -0.89, "HSE06": -0.84, "PBEsol": -0.87}, {"member": "hydroxylated wurtzite ZnO(10-10), with 3.0 terminal OH, 3.0 bridging OH and 3.0 H₂O per nm²", "note": "1s of surface O bonded to H and Zn, and to In of the species; the mean of 1 at 0.70 and 1 at 1.62 in r²SCAN; its own record has a doubt; its sort is unchecked against measurements", "r²SCAN": 1.16, "HSE06": 1.19, "PBEsol": 1.03}, {"member": "hydroxylated α-Al₂O₃(0001), with 15.3 bridging OH per nm²", "note": "1s of surface O bonded to 2 Al, and to In of the species; its sort is unchecked against measurements", "r²SCAN": -0.64, "HSE06": -0.62, "PBEsol": -0.58}, {"member": "zinc-blende ZnS(110), with one H₂S for each top Zn, a third of them split into SH and H", "note": "2p3/2 of surface S bonded to H and Zn, and to In of the species; its sort is unchecked against measurements", "r²SCAN": 0.69, "HSE06": 0.72, "PBEsol": 0.6}, {"member": "α-cristobalite SiO₂(101) with 4.9 single silanols per nm²", "note": "1s of surface O bonded to Si, and to In of the species; its sort is unchecked against measurements", "r²SCAN": -1.9, "HSE06": -1.92, "PBEsol": -1.8}, {"member": "α-quartz SiO₂(0001) with 9.7 geminal silanols per nm²", "note": "1s of surface O bonded to Si, and to In of the species; its sort is unchecked against measurements", "r²SCAN": -1.71, "HSE06": -1.73, "PBEsol": -1.6}, {"member": "α-quartz SiO₂(10-10) with 7.6 vicinal silanols per nm²", "note": "1s of surface O bonded to Si, and to In of the species; its sort is unchecked against measurements", "r²SCAN": -1.66, "HSE06": -1.67, "PBEsol": -1.56}, {"member": "β-Si₃N₄(0001) with 6.0 NH₂ and 6.0 NH per nm²", "note": "1s of surface N bonded to 2 Si, and to In of the species; its sort is unchecked against measurements", "r²SCAN": -0.76, "HSE06": -0.73, "PBEsol": -0.69}], "agreement": {"margin": 0.1, "all methods": {"on_each_member's_sign": {"agree": 20, "disagree": 0, "too_close_to_tell": 1}, "on_each_pair's_order": {"agree": 195, "disagree": 0, "too_close_to_tell": 15}}, "PBEsol against r²SCAN": {"on_each_member's_sign": {"agree": 20, "disagree": 0, "too_close_to_tell": 1}, "on_each_pair's_order": {"agree": 195, "disagree": 0, "too_close_to_tell": 15}, "mean_difference": 0.00286, "mean_absolute_difference_as_percent_of_the_mean_size": 7.8, "mean_absolute_difference_in_changes_between_members_as_percent_of_their_mean_size": 7.6}, "HSE06 against r²SCAN": {"on_each_member's_sign": {"agree": 20, "disagree": 0}, "on_each_pair's_order": {"agree": 178, "disagree": 0, "too_close_to_tell": 12}, "mean_difference": 0.0055, "mean_absolute_difference_as_percent_of_the_mean_size": 3.0, "mean_absolute_difference_in_changes_between_members_as_percent_of_their_mean_size": 2.8}}}, {"quantity": "In 3d5/2 binding energy from the Fermi level, in eV", "methods_and_checks": ["Plane-wave PAW DFT in VASP 6.6.1, as the difference of total energies with and without a core hole, corrected on a surface for the hole's periodic images. Each functional takes the same structure, which r²SCAN+rVV10 in our DFT code relaxed, mostly from a learned potential's proposal. Each element's binding energies are tied to one measured line, so the functionals' agreement on their size shows little, and it's their changes between members that test them. The runs have a frozen core, and on our test molecules r²SCAN's 2p shifts of Al, Si, P and S were on average 6 to 7% larger than all-electron PySCF's, by up to 0.6 eV, and some metals' were off by as large a share or more. A small shift whose initial- and final-state parts nearly cancel can be off by a larger one. A member with unlike atoms of an element gives the sort that its note names. Unless the quantity names an element, that atom can be of another element from one member to the next, as the one that binds comes first. Outside metals each face has its own zero, its vacuum level, so a change of binding energy between faces includes that of their potentials, and spectra wouldn't show it as it stands. Members can differ in their site and coverage, and their own records have the known errors."], "members": [{"member": "TiN(111), with a full layer of NH in the places of the next N", "note": "3d5/2 of In in C2H6In, bonded to 2 C, and to 2 N of the surface; its own record has a doubt; its sort is unchecked against measurements. With a hole in every cell the work function is under 2 eV, so the species probably draws too many electrons.", "r²SCAN": 444.75, "RPBE": 444.63, "PBEsol": 444.61}, {"member": "TiN(111), with a full layer of O in the places of the next N, and H on one O in three", "note": "3d5/2 of In in C2H6In, bonded to 2 C, and to 2 O of the surface; its sort is unchecked against measurements", "r²SCAN": 445.23, "RPBE": 445.1, "PBEsol": 445.06}], "agreement": {"margin": 0.1, "all methods": {"on_each_member's_sign": {"agree": 2, "disagree": 0}, "on_each_pair's_order": {"agree": 1, "disagree": 0}}, "RPBE against r²SCAN": {"on_each_member's_sign": {"agree": 2, "disagree": 0}, "on_each_pair's_order": {"agree": 1, "disagree": 0}, "mean_difference": -0.125, "mean_absolute_difference_as_percent_of_the_mean_size": 0.0, "mean_absolute_difference_in_changes_between_members_as_percent_of_their_mean_size": 2.1}, "PBEsol against r²SCAN": {"on_each_member's_sign": {"agree": 2, "disagree": 0}, "on_each_pair's_order": {"agree": 1, "disagree": 0}, "mean_difference": -0.155, "mean_absolute_difference_as_percent_of_the_mean_size": 0.0, "mean_absolute_difference_in_changes_between_members_as_percent_of_their_mean_size": 6.3}}}, {"quantity": "C 1s binding energy from the Fermi level, in eV", "methods_and_checks": ["Plane-wave PAW DFT in VASP 6.6.1, as the difference of total energies with and without a core hole, corrected on a surface for the hole's periodic images. Each functional takes the same structure, which r²SCAN+rVV10 in our DFT code relaxed, mostly from a learned potential's proposal. Each element's binding energies are tied to one measured line, so the functionals' agreement on their size shows little, and it's their changes between members that test them. The runs have a frozen core, and on our test molecules r²SCAN's 2p shifts of Al, Si, P and S were on average 6 to 7% larger than all-electron PySCF's, by up to 0.6 eV, and some metals' were off by as large a share or more. A small shift whose initial- and final-state parts nearly cancel can be off by a larger one. A member with unlike atoms of an element gives the sort that its note names. Unless the quantity names an element, that atom can be of another element from one member to the next, as the one that binds comes first. Outside metals each face has its own zero, its vacuum level, so a change of binding energy between faces includes that of their potentials, and spectra wouldn't show it as it stands. Members can differ in their site and coverage, and their own records have the known errors."], "members": [{"member": "TiN(111), with a full layer of NH in the places of the next N", "note": "1s of C in C2H6In, bonded to 3 H and In; its own record has a doubt; its sort is unchecked against measurements. With a hole in every cell the work function is under 2 eV, so the species probably draws too many electrons.", "r²SCAN": 284.62, "RPBE": 284.5, "PBEsol": 284.58}, {"member": "TiN(111), with a full layer of O in the places of the next N, and H on one O in three", "note": "1s of C in C2H6In, bonded to 3 H and In; its own record has a doubt; its sort is unchecked against measurements. With a hole in every cell the work function is under 2 eV, so the species probably draws too many electrons.", "r²SCAN": 284.44, "RPBE": 284.4, "PBEsol": 284.42}], "agreement": {"margin": 0.1, "all methods": {"on_each_member's_sign": {"agree": 2, "disagree": 0}, "on_each_pair's_order": {"agree": 0, "disagree": 0, "too_close_to_tell": 1}}, "RPBE against r²SCAN": {"on_each_member's_sign": {"agree": 2, "disagree": 0}, "on_each_pair's_order": {"agree": 0, "disagree": 0, "too_close_to_tell": 1}, "mean_difference": -0.08, "mean_absolute_difference_as_percent_of_the_mean_size": 0.0, "mean_absolute_difference_in_changes_between_members_as_percent_of_their_mean_size": 44.4}, "PBEsol against r²SCAN": {"on_each_member's_sign": {"agree": 2, "disagree": 0}, "on_each_pair's_order": {"agree": 1, "disagree": 0}, "mean_difference": -0.03, "mean_absolute_difference_as_percent_of_the_mean_size": 0.0, "mean_absolute_difference_in_changes_between_members_as_percent_of_their_mean_size": 11.1}}}]}